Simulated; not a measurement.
{"material": "amorphous SiO₂/largely crystalline HfO₂ with an oxide layer of 75% Li and 25% Pr", "family": "dipole layers between amorphous silica and largely crystalline hafnia", "design": {"dopant": "Pr", "codopant": "Li", "share": 75}, "added_cations_1e14_per_cm2": {"Li": 5.44, "Pr": 1.81}, "method": "Learned potentials made this structure. NEP89 quenched the two films, and PET-MAD relaxed them, and then, with every mass set to 25 u, melted the middle of the stack at 5000 K, held it at 3200 K for 4.5 ps, cooled it to 1400 K in 9 ps and then to 100 K, and relaxed it. r²SCAN in our DFT code at 500 eV (PAW, Γ point, dipole correction) then relaxed it for up to 12 steps, towards 0.12 eV/Å. Atoms tagged 0 stayed where the potentials put them, and those tagged 2 moved as one body. The undoped stacks' and crystalline oxides' values were calculated beforehand in our DFT code, with the same PAW files. A threshold shift is the vacuum step of a blank, which is the same stack with a layer of HfO₂, less this stack's. The learned potential is poor for open 4f shells, so it melted La in place of Pr, and only the DFT relaxation tells the two apart. There Pr is trivalent, with its 4f electrons held in the core, so their levels are left out of the gap.", "check_against_measurements": "This method missed its check: for six elements, differences between mean shifts were 0.32 V off, where 0.25 was allowed and predicting no change gives 0.44. That supports a large change's direction, and not its size. The other quantities are unchecked. No measured shift was compared for Li. No measured shift was compared for Pr.", "limits": "There is no silicon channel, gate metal or fixed charge, and the layer was put at the interface by hand. The potentials have no explicit long-range electrostatics. PET-MAD's energies favour large dipoles more than r²SCAN's do, so it probably exaggerates differences between layers. The slab's free faces can set its gap. The melt's height is fixed by an assumed volume for each oxide, which the added thickness mostly repeats.", "note": "This is one small glass. Its step scatters from glass to glass by 0.6 to 1.2 V, depending on the layer, so only the mean of many is a prediction. A state's shares are as our DFT code divides it among the atoms, and another division would give other shares.", "caution": "Some of these results are doubtful; see the notes after them.", "zero_of_the_shifts": "The blank only adds HfO₂ to HfO₂, which should shift nothing, yet its vacuum step lies 0.26 ± 0.05 V from that of the stack with no layer, for an unknown cause. So the zero of these shifts is unsure by about that much, and those from the blank were mostly more negative than the measured ones.", "threshold_shift_of_all_cells_V": {"mean": -0.906, "standard_error": 0.068, "cells": 128, "mean_from_the_stack_with_no_layer": -0.641}, "r2SCAN": {"vacuum_step_hafnia_less_silica_eV": -0.606, "slab_gap_eV": 3.833, "highest_filled_state_shares": {"O": 0.96, "Si": 0.0, "Hf": 0.04, "Li": 0.01, "Pr": 0.0}, "lowest_empty_state_shares": {"O": 0.39, "Si": 0.0, "Hf": 0.61, "Li": 0.0, "Pr": 0.0}, "threshold_shift_V": -0.496, "largest_force_left_eV_per_angstrom": 0.079, "dopants": {"Li": {"effective_coordination_number": 2.87, "oxygen_bond_angstrom": 1.949, "share_of_its_oxygens_on_Si": 0.56, "share_of_its_oxygens_on_Hf": 0.61}, "Pr": {"effective_coordination_number": 4.72, "oxygen_bond_angstrom": 2.381, "share_of_its_oxygens_on_Si": 0.2, "share_of_its_oxygens_on_Hf": 0.9}}, "Si_O_Si_bridges": 44, "oxygens_on_one_Si": 8, "O_O_bonds": 0}, "structure_from_the_learned_potentials": {"cell_angstrom": [10.5, 10.5, 28.0], "elements": "O Si O Si O O Si Si O Si O Si O O O O Si O O O O Si Si O O O Si O O O O O Si O O O O Si O O O O Si O O Si Si Si O O O Si O O Si O O O O O O Si Si O O O O O Si Si Si Si O O O O O Hf O Hf O Hf O O O O Hf O O O Hf O O O Hf Hf O O O O O Hf O O O Hf O O O O O Hf Hf Hf Hf Hf Hf O O Hf O O O O Hf Hf O Hf O O Hf O Hf O O O O Hf Hf Hf O O O O Li Li O Li O Pr O O Li Pr Li Li O O", "tags": "11000111100000111010100001100110101010001001010000001100100111111111110012121112111122121221121111122122122212211212212221221212222211112212121111111111111111", "positions_angstrom": [[1.002, 0.995, 14.357], [8.02, 1.48, 10.575], [5.775, 4.204, 5.539], [0.482, 7.724, 6.182], [7.397, 4.171, 7.549], [2.84, 3.5, 9.896], [4.284, 0.496, 11.765], [1.573, 8.089, 12.422], [8.843, 5.455, 12.067], [7.151, 4.893, 6.102], [1.87, 5.605, 8.417], [2.647, 4.184, 8.428], [4.549, 8.046, 6.44], [10.038, 4.964, 7.413], [6.861, 2.26, 9.582], [7.102, 5.053, 10.118], [6.472, 6.51, 9.782], [0.224, 9.252, 5.638], [7.634, 7.64, 9.662], [6.677, 8.81, 7.553], [4.087, 10.184, 10.323], [1.114, 0.074, 6.09], [10.056, 5.0, 5.782], [2.691, 8.866, 8.343], [0.391, 0.531, 7.458], [2.612, 3.286, 12.589], [3.614, 3.428, 11.334], [0.072, 7.45, 7.758], [1.223, 1.496, 5.309], [10.092, 6.077, 9.852], [0.665, 1.736, 11.994], [8.544, 4.627, 5.278], [2.602, 9.465, 9.881], [0.797, 4.043, 5.302], [5.516, 10.431, 12.608], [3.434, 2.932, 5.593], [7.022, 10.321, 9.78], [5.918, 7.465, 7.071], [4.088, 4.281, 7.692], [10.306, 6.548, 5.3], [0.437, 6.896, 12.228], [8.363, 1.619, 7.643], [0.286, 5.98, 8.438], [8.25, 2.972, 11.409], [2.669, 10.062, 6.144], [7.68, 4.45, 11.538], [9.507, 0.617, 8.266], [7.537, 9.067, 8.898], [5.611, 6.534, 8.363], [2.092, 7.518, 6.13], [8.942, 9.605, 8.371], [4.738, 3.371, 6.496], [8.125, 0.594, 11.929], [9.482, 1.294, 9.767], [7.131, 2.637, 8.033], [1.788, 3.089, 7.555], [0.598, 4.314, 11.342], [5.706, 2.26, 7.266], [6.842, 6.506, 6.134], [8.381, 2.18, 14.555], [2.923, 0.352, 12.627], [0.996, 3.26, 12.504], [5.343, 5.796, 12.351], [5.696, 6.906, 11.179], [4.248, 4.876, 11.585], [0.671, 9.504, 12.618], [1.499, 0.045, 10.016], [2.417, 8.257, 11.025], [1.335, 0.492, 12.887], [10.268, 5.704, 11.39], [1.808, 2.898, 5.918], [3.081, 8.616, 6.778], [9.416, 2.414, 18.784], [1.944, 8.95, 22.718], [8.044, 7.486, 17.996], [5.444, 8.948, 22.714], [4.627, 7.579, 17.688], [0.275, 7.176, 18.561], [10.117, 0.782, 16.647], [3.695, 2.55, 22.28], [5.479, 1.768, 18.15], [0.18, 3.859, 18.38], [5.577, 9.02, 15.547], [6.52, 4.698, 12.652], [3.697, 4.02, 20.889], [7.196, 4.019, 20.898], [5.474, 0.32, 16.5], [1.953, 6.507, 22.663], [6.527, 5.957, 16.236], [0.194, 4.023, 20.902], [7.193, 2.546, 22.285], [1.669, 5.171, 19.031], [5.394, 9.808, 19.13], [8.943, 6.506, 22.67], [3.586, 5.733, 18.27], [0.149, 0.596, 18.551], [3.572, 0.22, 17.253], [7.394, 0.414, 17.015], [0.117, 6.67, 16.666], [1.948, 3.699, 22.71], [7.198, 1.294, 20.699], [3.604, 9.104, 18.601], [3.702, 6.548, 20.704], [0.186, 1.297, 20.704], [0.41, 3.738, 13.896], [5.447, 5.137, 21.186], [0.192, 9.268, 20.904], [7.197, 6.546, 20.708], [3.376, 5.925, 16.205], [3.692, 9.268, 20.898], [8.942, 3.697, 22.718], [7.199, 0.736, 13.725], [3.485, 1.94, 18.559], [3.695, 7.799, 22.291], [10.201, 2.22, 15.279], [0.194, 7.802, 22.298], [8.944, 5.138, 21.194], [2.055, 10.391, 19.174], [5.445, 1.254, 22.65], [7.194, 7.798, 22.294], [3.693, 1.293, 20.698], [0.043, 9.038, 18.057], [7.196, 9.266, 20.9], [5.445, 6.504, 22.664], [5.045, 7.078, 15.726], [0.192, 2.55, 22.288], [5.502, 5.366, 19.042], [5.445, 10.382, 21.181], [0.196, 6.549, 20.712], [8.942, 8.949, 22.722], [1.942, 10.385, 21.187], [5.441, 3.696, 22.711], [7.281, 5.551, 18.066], [1.47, 2.266, 18.428], [8.185, 9.671, 14.226], [9.239, 5.283, 18.986], [1.942, 1.258, 22.655], [8.942, 10.386, 21.188], [7.508, 1.754, 18.533], [1.947, 5.139, 21.188], [0.18, 3.826, 16.425], [8.94, 1.255, 22.661], [8.766, 0.035, 19.149], [2.26, 7.535, 18.589], [5.466, 0.686, 9.247], [6.939, 3.116, 15.689], [5.031, 6.676, 13.649], [5.409, 8.569, 13.027], [5.76, 1.509, 15.001], [1.36, 5.79, 15.083], [4.537, 2.084, 11.346], [3.618, 3.749, 17.901], [0.823, 1.631, 10.108], [8.789, 9.052, 16.478], [6.935, 8.544, 19.141], [9.19, 9.608, 12.574], [2.282, 7.639, 13.768], [7.45, 3.576, 17.53]]}, "structure_after_r2SCAN": {"cell_angstrom": [10.5, 10.5, 28.0], "elements": "O Si O Si O O Si Si O Si O Si O O O O Si O O O O Si Si O O O Si O O O O O Si O O O O Si O O O O Si O O Si Si Si O O O Si O O Si O O O O O O Si Si O O O O O Si Si Si Si O O O O O Hf O Hf O Hf O O O O Hf O O O Hf O O O Hf Hf O O O O O Hf O O O Hf O O O O O Hf Hf Hf Hf Hf Hf O O Hf O O O O Hf Hf O Hf O O Hf O Hf O O O O Hf Hf Hf O O O O Li Li O Li O Pr O O Li Pr Li Li O O", "tags": "11000111100000111010100001100110101010001001010000001100100111111111110012121112111122121221121111122122122212211212212221221212222211112212121111111111111111", "positions_angstrom": [[0.794, 0.906, 14.372], [8.0, 1.505, 10.59], [5.775, 4.204, 5.539], [0.482, 7.724, 6.182], [7.397, 4.171, 7.549], [2.792, 3.478, 9.888], [4.135, 0.451, 11.792], [1.504, 8.039, 12.464], [8.783, 5.482, 12.058], [7.151, 4.893, 6.102], [1.87, 5.605, 8.417], [2.647, 4.184, 8.428], [4.549, 8.046, 6.44], [10.038, 4.964, 7.413], [6.841, 2.256, 9.579], [7.104, 5.053, 10.086], [6.461, 6.509, 9.776], [0.224, 9.252, 5.638], [7.624, 7.638, 9.662], [6.677, 8.81, 7.553], [3.961, 10.182, 10.334], [1.114, 0.074, 6.09], [10.056, 5.0, 5.782], [2.691, 8.866, 8.343], [0.391, 0.531, 7.458], [2.477, 3.254, 12.592], [3.509, 3.399, 11.359], [0.072, 7.45, 7.758], [1.223, 1.496, 5.309], [10.106, 6.095, 9.859], [0.564, 1.656, 11.992], [8.544, 4.627, 5.278], [2.513, 9.414, 9.894], [0.797, 4.043, 5.302], [5.363, 10.351, 12.607], [3.434, 2.932, 5.593], [7.0, 10.307, 9.774], [5.918, 7.465, 7.071], [4.088, 4.281, 7.692], [10.306, 6.548, 5.3], [0.441, 6.763, 12.297], [8.363, 1.619, 7.643], [0.286, 5.98, 8.438], [8.234, 3.0, 11.396], [2.669, 10.062, 6.144], [7.627, 4.465, 11.526], [9.507, 0.617, 8.266], [7.537, 9.067, 8.898], [5.611, 6.534, 8.363], [2.092, 7.518, 6.13], [8.942, 9.605, 8.371], [4.738, 3.371, 6.496], [8.002, 0.629, 11.951], [9.451, 1.293, 9.774], [7.131, 2.637, 8.033], [1.788, 3.089, 7.555], [0.475, 4.219, 11.31], [5.706, 2.26, 7.266], [6.842, 6.506, 6.134], [8.104, 2.147, 14.55], [2.779, 0.284, 12.664], [0.864, 3.183, 12.496], [5.245, 5.796, 12.309], [5.61, 6.863, 11.117], [4.145, 4.841, 11.596], [0.535, 9.418, 12.614], [1.357, -0.058, 10.0], [2.337, 8.21, 11.057], [1.184, 0.41, 12.915], [10.222, 5.65, 11.384], [1.808, 2.898, 5.918], [3.081, 8.616, 6.778], [8.929, 2.223, 18.732], [1.455, 8.742, 22.654], [7.538, 7.307, 17.934], [4.955, 8.74, 22.65], [4.165, 7.408, 17.619], [-0.188, 6.992, 18.492], [9.7, 0.642, 16.58], [3.206, 2.342, 22.216], [5.005, 1.594, 18.049], [-0.3, 3.671, 18.348], [5.106, 8.876, 15.445], [6.442, 4.712, 12.608], [3.208, 3.812, 20.826], [6.707, 3.811, 20.835], [5.012, 0.213, 16.37], [1.464, 6.299, 22.599], [6.002, 5.737, 16.203], [-0.295, 3.815, 20.838], [6.705, 2.338, 22.221], [1.182, 5.0, 18.97], [4.905, 9.646, 19.068], [8.455, 6.298, 22.606], [3.108, 5.536, 18.209], [-0.312, 0.421, 18.5], [3.113, 0.054, 17.158], [6.912, 0.231, 16.944], [-0.374, 6.597, 16.568], [1.459, 3.491, 22.646], [6.709, 1.086, 20.635], [3.134, 8.934, 18.504], [3.214, 6.34, 20.64], [-0.302, 1.089, 20.64], [0.215, 3.646, 13.867], [4.958, 4.929, 21.123], [-0.297, 9.06, 20.841], [6.708, 6.338, 20.644], [2.906, 5.751, 16.132], [3.204, 9.06, 20.834], [8.453, 3.489, 22.654], [6.989, 0.675, 13.715], [3.013, 1.742, 18.505], [3.207, 7.591, 22.227], [9.92, 2.108, 15.257], [-0.295, 7.594, 22.234], [8.455, 4.93, 21.13], [1.596, 10.221, 19.105], [4.956, 1.046, 22.586], [6.705, 7.59, 22.23], [3.204, 1.085, 20.635], [-0.398, 8.871, 18.022], [6.707, 9.058, 20.836], [4.957, 6.296, 22.6], [4.569, 6.904, 15.673], [-0.296, 2.342, 22.224], [5.004, 5.183, 18.991], [4.956, 10.174, 21.117], [-0.293, 6.341, 20.649], [8.453, 8.742, 22.658], [1.454, 10.178, 21.123], [4.953, 3.488, 22.647], [6.789, 5.376, 18.032], [0.999, 2.092, 18.391], [7.928, 9.582, 14.211], [8.765, 5.112, 18.919], [1.454, 1.05, 22.591], [8.454, 10.178, 21.124], [7.024, 1.557, 18.487], [1.458, 4.931, 21.124], [-0.216, 3.712, 16.395], [8.451, 1.047, 22.597], [8.283, -0.176, 19.063], [1.791, 7.359, 18.518], [5.433, 0.669, 9.337], [6.56, 3.039, 15.666], [4.862, 6.645, 13.6], [5.109, 8.66, 13.484], [5.445, 1.406, 14.91], [0.927, 5.742, 14.999], [4.414, 2.041, 11.392], [3.129, 3.561, 17.858], [0.794, 1.577, 10.114], [8.348, 8.923, 16.5], [6.437, 8.387, 19.059], [8.994, 9.548, 12.589], [2.173, 7.633, 13.851], [6.975, 3.405, 17.519]]}, "notes_on_the_results": {"known_limit": "Where our DFT code holds a lanthanide's 4f shell in the core, it uses pslibrary's PAW files with an added f projector. That projector was set by agreement with VASP, so a repeat in VASP isn't wholly independent. "}, "run_times": ["melt and quench of 2 cells with the learned potential PET-MAD, 64 runs (158 atoms): 2,025 to 6,160 s each on 4 vCPUs (AMD EPYC, Intel Xeon).", "r²SCAN relaxation in our DFT code, 128 runs (158 atoms): 114 to 981 s each on 16 vCPUs (AMD EPYC, Intel Xeon).", "HSE06 single point in our DFT code, 4 runs (158 atoms): 711 to 928 s each on 16 vCPUs (Intel Xeon)."]}